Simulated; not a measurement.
{"formula": "PdSn", "space_group": "P6_3/mmc", "property": "plasma frequency and Fermi velocity", "method": {"name": "r²SCAN", "program": "The DFT code and BoltzTraP2 26.3.1", "known_error": "In our tests on 28 metals, its plasma frequencies missed the measured ones by 13% in the median and were mostly too high, most of all in the magnets Fe and FeSn, at 1.7 and 2.6 times the measured."}, "notes": ["BoltzTraP2 interpolated the bands from 3600 irreducible k-points. The sums over the Fermi surface are at 300 K, without spin–orbit coupling. The plasma frequency is Drude's, unscreened. All electrons are taken to have one mean free path λ, which isn't calculated. Correlations that make electrons heavier are left out."], "values": {"plasma_frequency_eV": 7.37, "rms_fermi_velocity_1e5_m_per_s": 9.73, "resistivity_times_mean_free_path_1e-16_ohm_m2": 9.45, "lowest_plasma_frequency_eV": 6.02, "highest_plasma_frequency_eV": 7.95, "resistivity_times_mean_free_path_along_best_axis_1e-16_ohm_m2": 8.17, "resistivity_times_mean_free_path_along_worst_axis_1e-16_ohm_m2": 13.7}, "structure": {"cell": {"a": 4.092, "c": 5.55}, "sites": [["Pd", "2a", 0, 0, 0], ["Sn", "2c", "1/3", "2/3", 0.25]], "relaxed_in": "r²SCAN", "starting_structure": "a calculated one from the Alexandria database"}, "ground_state": {"method": "r²SCAN", "program": "dft", "energy_above_hull_meV_per_atom": 18, "magnetic_order": "none"}, "notes_on_the_results": {"notes": ["The plasma frequency is 7.95 eV in the ab plane and 6.02 along c, with a root mean square of 7.37. On their own k-mesh, these sums have 0.44 states per eV and atom at the Fermi level.", "The resistivity times λ is 8.17 × 10⁻¹⁶ Ω m² in the ab plane and 13.7 along c, with a harmonic mean of 9.45.", "The remaining notes are on the crystal's structure and ground state.", "The crystal lies 18 meV per atom above another structure of this formula, a measured one (COD 9008938) in space group Pnma."]}, "run_times": {"this_property": ["r²SCAN single point with band energies, 7 runs (4 atoms, 700 k-points): from 8 s (bands at 80 k-points) to 15 s (bands at 468 k-points) on 4 vCPUs (AMD EPYC), summing to 86 s.", "r²SCAN single point with band energies, 3 runs (4 atoms, 700 k-points): from 10 s (bands at 1,326 k-points) to 11 s (bands at 1,800 k-points) on 16 vCPUs (AMD EPYC), summing to 31 s.", "BoltzTraP2, band interpolation and Boltzmann transport, 4 runs (4 atoms, 4 bands): from 8 s (80 irreducible k-points) to 25 s (1,326 irreducible k-points) on 4 vCPUs (AMD EPYC), summing to 52 s.", "BoltzTraP2, band interpolation and Boltzmann transport (4 atoms, 4 bands, 3,600 irreducible k-points): 90 s on 32 vCPUs (Intel Xeon).", "Together these used 65 vCPU-minutes."]}}